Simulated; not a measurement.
{"formula": "Rb3Mn2Br7", "space_group": "I4/mmm", "property": "band gap", "method": {"name": "HSE06, without phonons or spin–orbit coupling", "program": "dft", "known_error": "We have no test on such salts of divalent manganese, and in our tests on ten ionic halides without moments, to which it gave 4 to 6 eV, HSE06 was 1.1 to 2.6 eV narrower than the measured band gap."}, "notes": ["Whether the gap is direct is judged in the zone of the magnetic cell, which is twice as large as the crystal's primitive cell and folds its bands.", "Excitations within a partly filled d shell can absorb light far below this gap.", "The remaining notes are on the crystal's structure and ground state.", "r²SCAN+U+rVV10 can choose the wrong magnetic order, or give one to a crystal that really has none."], "structure": {"cell": {"a": 5.323, "c": 27.362}, "sites": [["Rb", "2a", 0, 0, 0], ["Rb", "4e", 0, 0, 0.1803], ["Mn", "4e", 0, 0, 0.4001], ["Br", "2b", 0, 0, 0.5], ["Br", "4e", 0, 0, 0.3039], ["Br", "8g", 0, 0.5, 0.0949]], "relaxed_in": "r²SCAN+U+rVV10 (U = 1.7 eV on Mn)", "starting_structure": "a calculated one from the Materials Project"}, "values": {"band_gap_eV": 4.45, "gap_type": "indirect", "least_direct_gap_eV": 4.66, "sizes_of_the_largest_moments_within_atomic_spheres_μB": {"Mn": 4.5}}, "ground_state": {"method": "r²SCAN+U+rVV10", "program": "dft", "energy_above_hull_meV_per_atom": 11, "band_gap_eV": 3.86, "magnetic_order": "antiferromagnetic"}, "run_times": {"this_property": ["HSE06 single point with band energies (24 atoms, 15 k-points, bands at 7 k-points, spin-polarised): 70 s on 32 vCPUs (AMD EPYC)."]}}